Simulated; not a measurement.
{"formula": "Tl2HgPdCl6", "space_group": "C2/m", "property": "relaxed structure and formation energy", "method": {"name": "r²SCAN+rVV10", "program": "our DFT code"}, "notes": ["A learned potential took the relaxation's first steps, and DFT finished it. No distortion of lower symmetry was looked for, except any that an order of spins or orbitals brings, so the crystal may be unstable against one.", "The values with spin–orbit coupling rest on a further run, with no atom moved. All the others leave it out. In our tests on six compounds, our DFT code and VASP differed by 0.01 eV per atom on average in the coupling's effect on the formation energy.", "The hull is built from a list of measured and predicted phases of these elements, in the same method. Most of those were relaxed by a learned potential and then loosely by DFT, which in a few left the potential's cell as it was.", "In our tests the cohesive energies of 22 transition metals missed by 0.4 eV per atom on average, and a compound carries its elements' errors in proportion.", "Without spin–orbit coupling, which lowers free atoms of Tl, Pb, Bi and Po, the cohesive energy is too high.", "A label such as Cl1 counts that element's sites, in the structure's order.", "Through its 9 Cl, Tl shares faces with 1 Tl, 1 Hg and 2 Pd, edges with 4 Tl, 3 Hg and 1 Pd, and corners with 6 Tl and 1 Pd. Through its 6 Cl, Hg shares faces with 2 Tl, edges with 6 Tl, and corners with 6 Pd. Through its 6 Cl, Pd shares faces with 4 Tl, edges with 2 Tl, and corners with 2 Tl and 6 Hg.", "Our list of phases has no other structure of this formula, so none was compared.", "In our tests on compounds of Rh, Ir, Pd, Pt or Au with oxygen or a halogen, the gap in r²SCAN+rVV10 was typically 30 to 50% narrower than HSE06's, which may itself be too wide."], "values": {"formation_energy_eV_per_atom": -0.966, "energy_above_hull_meV_per_atom": 21, "cohesive_energy_eV_per_atom": 2.74, "band_gap_eV": 1.43, "gap_is_direct": false, "least_direct_gap_eV": 1.6, "density_g_per_cm3": 5.6, "volume_Å3_per_atom": 27.53, "magnetic_order": "none", "formation_energy_with_spin_orbit_eV_per_atom": -0.928, "band_gap_with_spin_orbit_eV": 1.4, "least_direct_gap_with_spin_orbit_eV": 1.55, "dimensions_of_bonding": 3, "is_polar": false, "nearest_neighbours_Å": {"Pd–Cl": 2.31, "Hg–Cl": 2.33, "Tl–Cl": 3.16}, "neighbours": {"Tl": "9 Cl at 3.16 to 3.60 Å", "Hg": "6 Cl (2 at 2.33 and 4 at 3.02 Å, the nearest two 180° apart)", "Pd": "6 Cl (4 at 2.31 and 2 at 3.10 Å) [PdCl₄ square]", "Cl1": "1 Hg at 2.33 Å, 1 Pd at 3.10 Å and 3 Tl (1 at 3.33 and 2 at 3.60 Å)", "Cl2": "1 Pd at 2.31 Å, 1 Hg at 3.02 Å and 3 Tl (1 at 3.16, 1 at 3.29 and 1 at 3.48 Å)"}, "lowest_mixture_of_other_formulas": [{"formula": "Tl2Hg2PdCl8", "space_group": "C2/m", "share_of_atoms": 0.65, "formation_energy_eV_per_atom": -0.965, "structure_is_from": "the Materials Project"}, {"formula": "Tl3PdCl5", "space_group": "Pbca", "share_of_atoms": 0.225, "formation_energy_eV_per_atom": -1.075, "structure_is_from": "the Materials Project"}, {"formula": "TlPdCl3", "space_group": "Pm-3m", "share_of_atoms": 0.125, "formation_energy_eV_per_atom": -0.945, "structure_is_from": "our own calculations"}], "energy_above_that_mixture_meV_per_atom": 21}, "structure": {"cell": {"a": 11.612, "b": 6.852, "c": 7.857, "beta": 118.26}, "sites": [["Tl", "4i", 0.2178, 0, 0.7061], ["Hg", "2a", 0, 0, 0], ["Pd", "2d", 0, 0.5, 0.5], ["Cl", "4i", 0.2272, 0, 0.1363], ["Cl", "8j", 0.0519, 0.2621, 0.3384]], "relaxed_in": "r²SCAN+rVV10", "before_relaxation": {"source": "a calculated one from the Alexandria database", "space_group": "C2/m", "cell": {"a": 11.896, "b": 7.052, "c": 8.188, "beta": 115.5}, "sites": [["Tl", "4i", 0.2103, 0, 0.6856], ["Hg", "2a", 0, 0, 0], ["Pd", "2d", 0, 0.5, 0.5], ["Cl", "4i", 0.2166, 0, 0.1123], ["Cl", "8j", 0.057, 0.2668, 0.3483]]}}, "notes_on_the_results": {"notes": ["The formation energy is relative to hcp Tl, solid Hg, fcc Pd (ferromagnetic in r²SCAN+rVV10, unlike the real metal; the moments lower that metal by about 10 meV per Pd atom) and Cl₂ molecules.", "No moments survive from a start with parallel spins.", "The band gap is indirect, from Γ to the zone-boundary point k = (0.5, 0.5, 0). The least direct gap lies at the zone-boundary point k = (0.5, 0.5, 0). Here k is in the reciprocal axes of the conventional cell."], "on_the_method": {"known_error": "On compounds with a large volume per atom in our tests, it missed measured formation enthalpies by 0.06 eV per atom and volumes by 1.7% on average. Its competing phases and elements may have used any of our builds. Put on one zero, their energies agreed within 0.13 meV per atom in nine of ten, but about one magnetic run in fifty ended in another state."}}, "run_times": {"relaxation_and_ground_state": ["The learned potential PET-MAD, first guess at the structure, which DFT may not use (10 atoms): 19 s on 4 vCPUs (AMD EPYC).", "Our DFT code, r²SCAN+rVV10 single point, 2 runs (10 atoms): 4 s (24 k-points) and 7 s (36 k-points, spin-polarised) on 4 vCPUs (AMD EPYC).", "Our DFT code, r²SCAN+rVV10 relaxation, 2 runs (10 atoms): 10 s (144 k-points, 2 steps) and 14 s (36 k-points, 7 steps) on 16 vCPUs (Intel Xeon).", "Our DFT code, r²SCAN+rVV10 single point with band energies (10 atoms, 36 k-points, bands at 76 k-points): 8 s on 16 vCPUs (Intel Xeon).", "Our DFT code, r²SCAN+rVV10 single point with band energies (10 atoms, 36 k-points, bands at 42 k-points): 14 s on 4 vCPUs (Intel Xeon).", "Our DFT code, r²SCAN+rVV10+SOC single point with band energies (10 atoms, 24 k-points, bands at 13 k-points): 10 s on 16 vCPUs (Intel Xeon).", "Together these used 14 vCPU-minutes."]}}